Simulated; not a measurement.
{"formula": "Ba3(BO3)As", "space_group": "P6_3/mmc", "property": "Seebeck coefficient against doping and temperature", "of": {"carriers": "holes"}, "method": {"name": "Boltzmann equation at a constant relaxation time, on HSE06's bands with spin–orbit coupling, as our own script fitted them to its levels and r²SCAN's", "program": "The DFT code and BoltzTraP2 26.3.1", "known_error": "In our only tests with gaps over 1 eV in r²SCAN, on three oxides and TiCoSb, whose gaps reach 2.2 eV, it fell short of all 14 measured coefficients, typically by a third. Our checks add no k-points between the lines that a note describes, so a value can occasionally be off by several times what they show, above all where many bands cross near an edge, as in a supercell."}, "notes": ["Each mass is that of one parabolic band with as many holes and the same conductivity or Seebeck coefficient.", "The values without an axis are for grains of all orientations side by side.", "While one sign of carrier conducts, the coefficient depends on how the relaxation time changes with energy, and not on its length. The second set of values has scattering in proportion to the density of states, which in doped crystals missed measurements by more, nearly always falling short, and sometimes had the wrong sign.", "The highest power factor is sought among the dopings of 10¹⁷ to 10²¹ per cm³ that give the coefficient the carriers' own sign, and leave the Fermi level within 0.5 eV of the gap.", "Doping only moves the Fermi level in the static crystal's bands, which is crude at 10²¹ per cm³. Phonon drag and polarons are left out, and whether the crystal can be so doped or so heated isn't calculated.", "The remaining notes are on the crystal's structure and ground state.", "The gap in r²SCAN is typically 20 to 30% too narrow, by our tests."], "values": {"net_doping_per_cm3": [1e+18, 1e+19, 1e+20, 1e+21], "seebeck_coefficient_microvolt_per_K": {"300 K": [638, 440, 240, 56], "600 K": [689, 491, 292, 94], "900 K": [718, 519, 320, 120]}, "seebeck_coefficient_with_scattering_by_density_of_states_microvolt_per_K": {"300 K": [638, 440, 242, 58], "600 K": [689, 491, 292, 90], "900 K": [711, 513, 314, 107]}, "seebeck_coefficient_by_axis_microvolt_per_K": {"a": {"300 K": [642, 443, 244, 53], "600 K": [691, 493, 294, 98], "900 K": [729, 530, 332, 142]}, "c": {"300 K": [638, 439, 240, 56], "600 K": [689, 491, 292, 93], "900 K": [716, 518, 319, 117]}}, "conductivity_over_relaxation_time_1e18_per_ohm_m_s": {"300 K": [0.038, 0.38, 3.8, 34], "600 K": [0.035, 0.35, 3.5, 32], "900 K": [0.032, 0.32, 3.1, 28]}, "conductivity_over_relaxation_time_by_axis_1e18_per_ohm_m_s": {"a": {"300 K": [0.0061, 0.061, 0.61, 5.6], "600 K": [0.0058, 0.058, 0.57, 5.2], "900 K": [0.0053, 0.053, 0.53, 4.8]}, "c": {"300 K": [0.1, 1.0, 10, 90], "600 K": [0.094, 0.94, 9.3, 85], "900 K": [0.084, 0.84, 8.3, 74]}}, "fermi_level_below_the_valence_band_top_eV": {"300 K": [-0.14, -0.08, -0.01, 0.11], "600 K": [-0.31, -0.19, -0.07, 0.11], "900 K": [-0.51, -0.33, -0.14, 0.09]}, "conductivity_mass_in_electron_masses": {"300 K": [0.74, 0.74, 0.75, 0.83], "600 K": [0.8, 0.8, 0.81, 0.89], "900 K": [0.89, 0.89, 0.9, 1.0]}, "seebeck_mass_in_electron_masses": {"300 K": [3.1, 3.1, 2.9, 1.9], "600 K": [2.3, 2.3, 2.2, 1.7], "900 K": [1.9, 1.9, 1.9, 1.5]}, "highest_power_factor_over_relaxation_time_1e10_W_per_m_K2_s": {"300 K": 24, "600 K": 40, "900 K": 49}, "doping_at_that_power_factor_per_cm3": {"300 K": 2e+20, "600 K": 4e+20, "900 K": 5e+20}, "seebeck_coefficient_at_that_power_factor_microvolt_per_K": {"300 K": 177, "600 K": 179, "900 K": 187}, "gap_of_these_bands_eV": 2.29}, "structure": {"cell": {"a": 5.534, "c": 13.914}, "sites": [["Ba", "2b", 0, 0, 0.25], ["Ba", "4f", "1/3", "2/3", 0.6021], ["B", "2c", "1/3", "2/3", 0.25], ["As", "2a", 0, 0, 0], ["O", "6h", 0.4782, 0.9564, 0.25]], "relaxed_in": "r²SCAN", "starting_structure": "a measured one from the Crystallography Open Database"}, "ground_state": {"method": "r²SCAN", "program": "dft", "energy_above_hull_meV_per_atom": 0, "magnetic_order": "none"}, "notes_on_the_results": {"notes": ["The bands are r²SCAN's, corrected by a fit to HSE06's own levels at 36 k-points. Near the edges the fit misses a point that is left out of it by about 6 meV, on average.", "The bands have a gap of 2.29 eV, against a gap of 1.82 eV in r²SCAN with spin–orbit coupling.", "The sums count the calculated bands' states within 1.2 eV of the band edges, with BoltzTraP2's limit on the Fermi function's argument (fd._FD_XMAX) set to 60. For the second set, our script finds the mean squared velocity at each energy in bins of 0.005 meV, on up to eight randomly shifted k-meshes.", "BoltzTraP2 interpolated the bands from 434 k-points that symmetry leaves distinct, and misses further points near the edges by about 2 meV. The crystal's lattice planes lie up to 13.9 Å apart, so each k-point near a band edge was put on a line of 12 across the zone, at right angles to those planes. As a check, the sums were repeated with lines of half as many, and with a Fourier series that is smoother from one line to the next, each time with other random shifts. That changes the given tables of Seebeck coefficients and conductivities by 2% or less, with a coefficient's size taken as at least 86 μV/K and at most 500."]}, "run_times": {"this_property": ["r²SCAN+SOC single point with band energies, 9 runs (16 atoms, 32 k-points): from 10 s (bands at 3 k-points) to 2.5 min (bands at 97 k-points) on 16 vCPUs, summing to 9.4 min.", "Gaussian-process model of a hybrid's correction to the bands, 3 runs: 2 s each on 4 vCPUs, summing to 6 s.", "HSE06+SOC single point with band energies, 3 runs (16 atoms, 18 k-points, light settings): from 91 s (bands at 9 k-points) to 2.2 min (bands at 12 k-points) on 32 vCPUs (AMD EPYC), summing to 5.5 min.", "BoltzTraP2, band interpolation and Boltzmann transport, 3 runs (16 atoms, 12 bands): from 13 s (407 irreducible k-points) to 15 s (434 irreducible k-points) on 4 vCPUs (Intel Xeon), summing to 43 s.", "Together these used 5.5 vCPU-hours."]}}